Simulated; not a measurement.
{"formula": "K2CuCoF6", "space_group": "P4/mmm", "property": "plasma frequency and Fermi velocity", "method": {"name": "r²SCAN+U (U = 2.3 eV on Co)", "program": "The DFT code and BoltzTraP2 26.3.1", "known_error": "In our tests on 28 metals, its plasma frequencies missed the measured ones by 13% in the median and were mostly too high, most of all in the magnets Fe and FeSn, at 1.7 and 2.6 times the measured."}, "notes": ["BoltzTraP2 interpolated the bands from 1098 irreducible k-points. The sums over the Fermi surface are at 300 K, without spin–orbit coupling. The plasma frequency is Drude's, unscreened. All electrons are taken to have one mean free path λ, which isn't calculated. Correlations that make electrons heavier are left out.", "These figures depend on the U, and this method can leave a real Mott insulator metallic.", "These are the figures of the magnetic order that is given, and can change much with that order.", "The remaining notes are on the crystal's structure and ground state.", "r²SCAN+U can choose the wrong magnetic order, or give one to a crystal that really has none."], "caution": "Some of these results are doubtful; see the notes after them.", "structure": {"cell": {"a": 4.064, "c": 7.978}, "sites": [["K", "2g", 0, 0, 0.2439], ["Cu", "1c", 0.5, 0.5, 0], ["Co", "1d", 0.5, 0.5, 0.5], ["F", "2e", 0, 0.5, 0.5], ["F", "2f", 0, 0.5, 0], ["F", "2h", 0.5, 0.5, 0.2457]], "relaxed_in": "r²SCAN+U (U = 2.3 eV on Co)", "starting_structure": "a calculated one, made by putting other elements into a structure from the Materials Project or the Crystallography Open Database and relaxing it with the learned potential PET-OMat"}, "values": {"plasma_frequency_eV": 1.49, "rms_fermi_velocity_1e5_m_per_s": 3.32, "resistivity_times_mean_free_path_1e-16_ohm_m2": 75.6, "lowest_plasma_frequency_eV": 0.2, "highest_plasma_frequency_eV": 1.82, "resistivity_times_mean_free_path_along_best_axis_1e-16_ohm_m2": 50.8, "resistivity_times_mean_free_path_along_worst_axis_1e-16_ohm_m2": null, "spin_polarisation_of_current_percent": 100}, "ground_state": {"method": "r²SCAN+U", "program": "dft", "energy_above_hull_meV_per_atom": 15, "magnetic_order": "ferrimagnetic"}, "notes_on_the_results": {"notes": ["The plasma frequency is 1.82 eV in the ab plane and 0.20 along c, with a root mean square of 1.49.", "The resistivity times λ is 50.8 × 10⁻¹⁶ Ω m² in the ab plane and 3300 along c, with a harmonic mean of 75.6. A product of over 999 isn't given as a value, since it is only rough, and the k-mesh's noise can make it far too low.", "The mean plasma frequency is 1.49 eV for the majority spin and 0.00 eV for the minority spin, which add in squares. In these sums the two spins have 0.10 and 0.00 states per eV and atom. With one relaxation time, the current's spin polarisation is 100%, in favour of the majority spin.", "A plasma frequency under 0.2 eV may be mostly the k-mesh's noise.", "The remaining notes are on the crystal's structure and ground state.", "The crystal comes out as a metal with its U, which suits insulators: a U favours moments, and an order of charges or orbitals that would open a gap can be missed."]}, "run_times": {"this_property": ["r²SCAN+U single point with band energies, 6 runs (10 atoms, 648 k-points, spin-polarised): from 18 s (bands at 418 k-points) to 50 s (bands at 549 k-points) on 16 vCPUs, summing to 3.6 min.", "BoltzTraP2, band interpolation and Boltzmann transport, 3 runs (10 atoms, 2 bands): from 2 s (150 irreducible k-points) to 6 s (1,098 irreducible k-points) on 4 vCPUs (AMD EPYC), summing to 11 s.", "Together these used 59 vCPU-minutes."]}}